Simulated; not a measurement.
{"formula": "BaMnO3", "space_group": "P6_3/mmc", "property": "the gap and the moments in a hybrid functional", "method": {"name": "a hybrid functional, starting from the crystal as relaxed in r²SCAN+U (U = 1.7 eV on Mn)", "program": "dft", "settings": {"hybrid": "B3LYP"}, "run_in": "B3LYP", "as_run": ["The DFT code calculated the crystal as relaxed in r²SCAN+U, with no atom moved and in its magnetic order, in B3LYP, which has 20% exact exchange at every range, with parameters fitted to molecules."], "in_general": "Bands and any moments are made self-consistent in the hybrid from the ground state's magnetic order, with atoms held and without spin–orbit coupling. The less a crystal screens, the more exact exchange it needs. In our tests against 125 nonmagnetic solids' measured gaps, HSE06 was mostly nearer where PBE0 gave under 5 eV, which averaged 0.5 too wide. PBE0 was nearer above. Beyond 6.5 eV both fell short. The DFT code gives the levels and the moments, and our own scripts find the band edges among them."}, "notes": ["The DFT code calculated the crystal as relaxed in r²SCAN+U, with no atom moved and in its magnetic order, in B3LYP, which has 20% exact exchange at every range, with parameters fitted to molecules."], "values": {"band_gap_by_B3LYP_in_eV": 4.18}, "structure": {"cell": {"a": 5.715, "c": 4.842}, "sites": [["Ba", "2c", "1/3", "2/3", 0.25], ["Mn", "2a", 0, 0, 0], ["O", "6h", 0.8517, 0.7034, 0.25]], "relaxed_in": "r²SCAN+U (U = 1.7 eV on Mn)", "starting_structure": "a calculated one from the Materials Project"}, "notes_on_the_results": {"notes": ["Band gap (B3LYP): 4.18 eV, direct. That is in the zone of the magnetic cell, which is twice as large as the crystal's primitive cell and folds its bands. r²SCAN+U's own gap is 2.75 eV, and direct.", "Moments in B3LYP: Mn 2.50 (2.54 before) μB, with a net moment of 0.00 μB per formula unit."]}, "run_times": {"this_calculation": ["B3LYP single point (20 atoms, 32 k-points, spin-polarised): 39 s on 16 vCPUs (AMD EPYC)."]}}